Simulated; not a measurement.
{"formula": "LiBH4", "space_group": "P6_3mc", "property": "phonon spectrum", "method": {"name": "harmonic phonons by finite displacements in r²SCAN", "program": "Our DFT code for the forces and phonopy 4.13 for the interpolation, with our own scripts for the force constants and sums", "known_error": "In our tests of r²SCAN, 11 of 136 crystals with a measured structure had an imaginary mode, and in 7 crystals whose lowest mode was at 20i to 73i cm⁻¹, VASP's lay within 9 cm⁻¹ of it."}, "notes": ["The force constants are from frozen waves at 12 distinct wavevectors, on a superlattice that is at least 16 Å across.", "The LO–TO splitting is from Born charges and ε∞ found by perturbation theory in our DFT code with r²SCAN.", "The optical frequencies at Γ are without the shift of the longitudinal modes.", "The zone's boundary is listed only where a wave doubles the cell.", "The dispersion's lines are in the reciprocal axes of the conventional cell, and run from Γ up to the wave that doubles the primitive cell. A point with * is interpolated, which is least sure for the lowest branches, and can make a real mode imaginary. At ζ = 0 the longitudinal modes have their shift for that direction.", "A negative frequency is an imaginary one.", "The remaining notes are on the crystal's structure and ground state.", "A real form can lie above another if it is made at high pressure or temperature. DFT can also misrank two forms, as r²SCAN puts rutile above anatase, and hcp Co above bcc.", "The gap in r²SCAN is typically 20 to 30% too narrow, by our tests."], "caution": "Some of these results are doubtful; see the notes after them.", "values": {"has_imaginary_modes": true, "most_imaginary_frequency_cm-1": -273, "most_imaginary_at": "M", "highest_frequency_cm-1": 2561, "optical_frequencies_at_gamma_cm-1": [-257, -257, -232, -232, 87, 87, 226, 243, 245, 251, 273, 273, 275, 275, 282, 1070, 1077, 1090, 1090, 1090, 1090, 1327, 1327, 1328, 1328, 2428, 2431, 2451, 2451, 2451, 2451, 2508, 2559], "highest_longitudinal_frequency_at_gamma_cm-1": 2561, "frequencies_at_zone_boundary_cm-1": {"M": [-273, -222, -198, -157, 102, 148, 169, 172, 236, 237, 244, 245, 302, 319, 333, 349, 422, 423, 1057, 1058, 1087, 1090, 1092, 1096, 1312, 1312, 1327, 1328, 2408, 2410, 2451, 2452, 2482, 2489, 2518, 2527], "A": [-245, -245, -245, -245, 62, 62, 62, 62, 136, 136, 244, 244, 274, 274, 274, 274, 338, 338, 1076, 1076, 1090, 1090, 1090, 1090, 1328, 1328, 1328, 1328, 2430, 2430, 2451, 2451, 2451, 2451, 2560, 2560], "L": [-238, -238, -204, -204, 132, 132, 159, 159, 237, 237, 253, 253, 317, 317, 343, 343, 422, 422, 1057, 1057, 1088, 1088, 1095, 1095, 1312, 1312, 1328, 1328, 2409, 2409, 2451, 2451, 2486, 2486, 2523, 2523]}, "dispersion_cm-1": {"(ζ, 0, 0)": {"ζ = 0": [-257, -250, -232, -232, 0, 0, 0, 87, 87, 226, 243, 245, 251, 273, 273, 275, 282, 405, 1070, 1077, 1090, 1090, 1090, 1094, 1327, 1327, 1328, 1333, 2428, 2431, 2451, 2451, 2451, 2471, 2508, 2558], "ζ = 1/4": [-267, -236, -212, -189, 67, 103, 133, 193, 204, 209, 248, 249, 252, 263, 321, 349, 351, 391, 1063, 1066, 1088, 1091, 1092, 1094, 1320, 1321, 1328, 1331, 2417, 2418, 2451, 2451, 2470, 2482, 2510, 2545], "ζ = 1/2": [-273, -222, -198, -157, 102, 148, 169, 172, 236, 237, 244, 245, 302, 319, 333, 349, 422, 423, 1057, 1058, 1087, 1090, 1092, 1096, 1312, 1312, 1327, 1328, 2408, 2410, 2451, 2452, 2482, 2489, 2518, 2527]}, "(ζ, ζ, 0)": {"ζ = 0": [-257, -250, -232, -232, 0, 0, 0, 87, 87, 226, 243, 245, 251, 273, 273, 275, 282, 405, 1070, 1077, 1090, 1090, 1090, 1094, 1327, 1327, 1328, 1333, 2428, 2431, 2451, 2451, 2451, 2471, 2508, 2558], "ζ = 1/3*": [-247, -228, -228, -113, 136, 136, 218, 241, 243, 243, 290, 290, 296, 299, 320, 320, 413, 413, 1056, 1056, 1088, 1088, 1091, 1097, 1317, 1317, 1320, 1320, 2407, 2407, 2453, 2453, 2487, 2490, 2520, 2520], "ζ = 1/2": [-273, -222, -198, -157, 102, 148, 169, 172, 236, 237, 244, 245, 302, 319, 333, 349, 422, 423, 1057, 1058, 1087, 1090, 1092, 1096, 1312, 1312, 1327, 1328, 2408, 2410, 2451, 2452, 2482, 2489, 2518, 2527]}, "(0, 0, ζ)": {"ζ = 0": [-257, -257, -232, -232, 0, 0, 0, 87, 87, 226, 243, 245, 273, 273, 275, 275, 282, 367, 1075, 1077, 1090, 1090, 1090, 1090, 1327, 1327, 1328, 1328, 2429, 2431, 2451, 2451, 2451, 2451, 2558, 2561], "ζ = 1/4": [-253, -253, -236, -236, 33, 33, 70, 80, 80, 193, 244, 245, 273, 273, 274, 274, 307, 360, 1075, 1076, 1090, 1090, 1090, 1090, 1327, 1327, 1328, 1328, 2430, 2431, 2451, 2451, 2451, 2451, 2559, 2561], "ζ = 1/2": [-245, -245, -245, -245, 62, 62, 62, 62, 136, 136, 244, 244, 274, 274, 274, 274, 338, 338, 1076, 1076, 1090, 1090, 1090, 1090, 1328, 1328, 1328, 1328, 2430, 2430, 2451, 2451, 2451, 2451, 2560, 2560]}}, "density_of_states": {"bin_width_cm-1": 200, "percent_of_modes": [11, 25, 3, 0, 0, 17, 11, 0, 0, 0, 0, 0, 22], "percent_imaginary": 11.1}, "mean_frequency_cm-1": null, "zero_point_energy_meV_per_atom": null, "vibrational_entropy_J_per_K_mol_atoms": null, "isochoric_heat_capacity_J_per_K_mol_atoms": null}, "structure": {"cell": {"a": 4.186, "c": 7.231}, "sites": [["Li", "2b", "1/3", "2/3", 0], ["B", "2b", "1/3", "2/3", 0.4281], ["H", "2b", "1/3", "2/3", 0.2606], ["H", "6c", 0.1757, 0.8243, 0.4852]], "relaxed_in": "r²SCAN", "starting_structure": "a calculated one from the Materials Project"}, "ground_state": {"method": "r²SCAN", "program": "our DFT code", "energy_above_hull_meV_per_atom": 35, "magnetic_order": "none"}, "notes_on_the_results": {"notes": ["There are imaginary modes at 12 of the 12 wavevectors that were calculated. The lowest calculated mode is 273i cm⁻¹ at M. It has 97% of its kinetic energy on H. H moves furthest. So the crystal would distort at 0 K, unless zero-point motion prevents it. Heat can make such a structure stable, which harmonic phonons can't show.", "The sums over the modes don't count as values, since they need every mode to be real. With every imaginary mode, which is 11.1% of all, taken as a real one of the same size, the sums over the zone give a mean frequency of 999 cm⁻¹, a zero-point energy of 185.7 meV per atom, and at 298 K an entropy of 12.1 and a heat capacity of 11.8 J/(K·mol of atoms). The lowest gap in the spectrum runs from 423 to 1056 cm⁻¹.", "The remaining notes are on the crystal's structure and ground state.", "The crystal lies 35 meV per atom above another structure of this formula, one from the Materials Project in space group Pnma."]}, "run_times": {"this_property": ["Our DFT code, r²SCAN single point, 11 runs (12 atoms, 192 k-points): 8 to 15 s each on 4 vCPUs (Intel Xeon), summing to 2.1 min.", "Our DFT code, r²SCAN single point, 123 runs: from 5 s (24 atoms, 96 k-points) to 23 s (48 atoms, 48 k-points) on 16 vCPUs, summing to 27 min.", "Our DFT code, r²SCAN DFPT permittivity and Born charges with their ground state (12 atoms, 144 k-points, further k-points of its own for the field's response): 8 s on 16 vCPUs (Intel Xeon).", "phonopy, phonon spectrum and thermal properties from given force constants (12 atoms): 8 s on 4 vCPUs (Intel Xeon).", "phonopy, phonon density of states from given force constants (12 atoms): 4 s on 4 vCPUs (Intel Xeon).", "phonopy, phonon dispersion from given force constants (12 atoms): 2 s on 4 vCPUs (Intel Xeon).", "Together these used 7.5 vCPU-hours."]}}